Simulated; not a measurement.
{"formula": "Y3Cu2Al4", "space_group": "C2/m", "property": "relaxed structure and formation energy", "method": {"name": "r²SCAN", "program": "dft", "known_error": "On alloys and other crystals with few anions or none in our tests, it missed measured formation enthalpies by 0.05 eV per atom and volumes by 1.5% on average. Its competing phases and elements may have used any of our builds. Put on one zero, their energies agreed within 0.13 meV per atom in nine of ten, but about one magnetic run in fifty ended in another state."}, "notes": ["A learned potential took the relaxation's first steps, and DFT finished it. No distortion of lower symmetry was looked for, except any that an order of spins or orbitals brings, so the crystal may be unstable against one.", "The hull is built from a list of measured and predicted phases of these elements, in the same method. Most of those were relaxed by a learned potential and then loosely by DFT, which in a few left the potential's cell as it was.", "In our tests the cohesive energies of 22 transition metals missed by 0.4 eV per atom on average, and a compound carries its elements' errors in proportion.", "The states at the Fermi level are averaged over about 0.1 eV.", "A label such as Y1 counts that element's sites, in the structure's order.", "The formation energy is relative to hcp Y (ferromagnetic in r²SCAN, unlike the real metal; the moments lower that metal by about 40 meV per Y atom), fcc Cu and fcc Al.", "Our list of phases has no other structure of this formula, so none was compared."], "values": {"formation_energy_eV_per_atom": -0.476, "energy_above_hull_meV_per_atom": 40, "cohesive_energy_eV_per_atom": 4.31, "band_gap_eV": 0.0, "states_at_fermi_level_per_eV_per_atom": 0.43, "unenhanced_sommerfeld_coefficient_mJ_per_K2_per_mol_of_atoms": 1.0, "density_g_per_cm3": 4.58, "volume_Å3_per_atom": 20.23, "magnetic_order": "none", "dimensions_of_bonding": 3, "is_polar": false, "nearest_neighbours_Å": {"Cu–Al": 2.52, "Y–Al": 2.95, "Y–Cu": 3.03}, "neighbours": {"Y1": "8 Al (2 at 2.95, 2 at 3.14 and 4 at 3.16 Å), 4 Cu at 3.04 Å and 2 Y at 3.57 Å", "Y2": "4 Cu (1 at 3.03, 2 at 3.16 and 1 at 3.17 Å), 8 Al at 3.07 to 3.39 Å and 2 Y at 3.57 and 3.60 Å", "Cu": "3 Al (1 at 2.52 and 2 at 2.53 Å) and 6 Y at 3.03 to 3.17 Å", "Al1": "2 Cu at 2.53 Å, 2 Al at 2.64 and 3.19 Å and 6 Y at 2.95 to 3.22 Å", "Al2": "1 Cu at 2.52 Å, 3 Al (2 at 2.66 and 1 at 3.19 Å) and 6 Y at 3.08 to 3.39 Å"}, "lowest_mixture_of_other_formulas": [{"formula": "YCuAl", "space_group": "P-62m", "share_of_atoms": 0.667, "formation_energy_eV_per_atom": -0.483, "structure_is_from": "the Materials Project"}, {"formula": "YAl2", "space_group": "Fd-3m", "share_of_atoms": 0.333, "formation_energy_eV_per_atom": -0.581, "structure_is_from": "the Materials Project"}], "energy_above_that_mixture_meV_per_atom": 40}, "structure": {"cell": {"a": 10.532, "b": 4.425, "c": 8.438, "beta": 112.21}, "sites": [["Y", "2a", 0, 0, 0], ["Y", "4i", 0.3252, 0, 0.3486], ["Cu", "4i", 0.4052, 0, 0.7339], ["Al", "4i", 0.0312, 0, 0.3624], ["Al", "4i", 0.2703, 0, 0.9257]], "relaxed_in": "r²SCAN", "before_relaxation": {"source": "a calculated one from the Alexandria database", "space_group": "C2/m", "cell": {"a": 10.547, "b": 4.455, "c": 8.479, "beta": 112.72}, "sites": [["Y", "2a", 0, 0, 0], ["Y", "4i", 0.3252, 0, 0.3482], ["Cu", "4i", 0.4051, 0, 0.7339], ["Al", "4i", 0.0311, 0, 0.3629], ["Al", "4i", 0.2699, 0, 0.926]]}}, "notes_on_the_results": {"notes": ["The relaxed crystal is itself among the listed phases, one from Alexandria.", "No lower state came from starting with parallel or opposed spins."]}, "run_times": {"relaxation_and_ground_state": ["The learned potential PET-MAD, first guess at the structure, which DFT may not use (9 atoms): 11 s on 4 vCPUs (Intel Xeon).", "r²SCAN single point, 4 runs (9 atoms): from 12 s (192 k-points, light settings) to 15 s (64 k-points, spin-polarised) on 4 vCPUs (AMD EPYC), summing to 52 s.", "r²SCAN single point, 9 runs: from 8 s (9 atoms, 192 k-points, spin-polarised, light settings) to 22 s (18 atoms, 120 k-points, spin-polarised, light settings) on 16 vCPUs (AMD EPYC), summing to 1.8 min.", "r²SCAN relaxation, 2 runs (9 atoms): 15 s (576 k-points, 4 steps) and 25 s (240 k-points, 6 steps) on 16 vCPUs (AMD EPYC).", "r²SCAN single point with band energies (9 atoms, 240 k-points, bands at 369 k-points): 13 s on 16 vCPUs (AMD EPYC).", "Together these used 46 vCPU-minutes."]}}